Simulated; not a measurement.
{"formula": "C2H3N3OS", "space_group": "P-1", "property": "spin–orbit splittings at the band edges", "method": {"name": "r²SCAN with spin–orbit coupling", "program": "dft", "known_error": "In our tests on 11 semiconductors with no atom heavier than tellurium, r²SCAN's split-off energies were typically 5% under the measured ones (in Carrier and Wei, arXiv:cond-mat/0403409), while its gaps are usually too narrow, and its spin splittings have had only one test against measurement (Sakano et al., arXiv:1205.3005)."}, "notes": ["The bands, and so the gap, were made self-consistent with spin–orbit coupling, with no atom moved.", "The crystal has an inversion, which with time reversal keeps every level twofold, so no band's spins are split.", "The remaining notes are on the crystal's structure and ground state.", "In a crystal of molecules, the gap in r²SCAN+rVV10 was typically 35 to 45% narrower than by G₀W₀ in our tests."], "values": {"r²SCAN_gap_without_the_coupling_eV": 3.56, "r²SCAN_gap_with_the_coupling_eV": 3.56, "valence_top_at": "Γ", "conduction_bottom_at": "Γ", "valence_spin_splitting_meV": 0, "valence_spin_splitting_coefficient_α_eV_Å": 0, "conduction_spin_splitting_meV": 0, "conduction_spin_splitting_coefficient_α_eV_Å": 0}, "structure": {"cell": {"a": 6.952, "b": 10.033, "c": 10.452, "alpha": 64.95, "beta": 74.97, "gamma": 78.68}, "sites": [["C", "2i", 0.1125, 0.4834, 0.1804], ["C", "2i", 0.178, 0.0495, 0.523], ["C", "2i", 0.2305, 0.9057, 0.1055], ["C", "2i", 0.2619, 0.1102, 0.8624], ["C", "2i", 0.328, 0.4421, 0.9673], ["C", "2i", 0.3536, 0.8006, 0.5523], ["H", "2i", -0.0046, 0.3791, 0.3917], ["H", "2i", 0.0515, 0.9544, 0.743], ["H", "2i", 0.09, 0.434, 0.688], ["H", "2i", 0.06, 0.238, 0.9613], ["H", "2i", 0.1587, 0.7791, 0.3182], ["H", "2i", 0.2378, 0.6619, 0.8454], ["H", "2i", 0.3359, 0.6947, 0.2146], ["H", "2i", 0.4309, 0.3077, 0.5475], ["H", "2i", 0.475, 0.5905, 0.632], ["O", "2i", 0.1011, 0.1777, 0.4885], ["O", "2i", 0.2888, 0.1961, 0.7353], ["O", "2i", 0.4393, 0.4032, 0.8742], ["N", "2i", 0.0135, 0.4798, 0.3109], ["N", "2i", 0.1085, 0.601, 0.0621], ["N", "2i", 0.1285, 0.028, 0.1093], ["N", "2i", 0.1511, 0.1394, 0.9747], ["N", "2i", 0.1528, 0.9414, 0.6551], ["N", "2i", 0.2303, 0.5761, 0.9469], ["N", "2i", 0.2299, 0.7776, 0.2212], ["N", "2i", 0.2477, 0.8036, 0.6735], ["N", "2i", 0.4534, 0.6755, 0.5381], ["S", "2i", 0.2641, 0.3304, 0.1578], ["S", "2i", 0.3447, 0.9695, 0.4044], ["S", "2i", 0.3609, 0.9182, 0.9339]], "relaxed_in": "r²SCAN+rVV10", "starting_structure": "a measured one from the Crystallography Open Database"}, "ground_state": {"method": "r²SCAN+rVV10", "program": "dft", "energy_above_hull_meV_per_atom": 181, "magnetic_order": "none"}, "notes_on_the_results": {"notes": ["Without the coupling, neither edge is a threefold level that lies clear of the other bands, so no split-off energy is given.", "The remaining notes are on the crystal's structure and ground state.", "Its volume ends 8% smaller than in the measured structure from which it began. The calculation leaves out thermal and zero-point expansion."]}, "run_times": {"this_property": ["r²SCAN single point, 2 runs (60 atoms): 11 s (18 k-points) and 35 s (72 k-points) on 16 vCPUs (Intel Xeon).", "r²SCAN single point with band energies, 2 runs (60 atoms, 18 k-points): 16 s (bands at 7 k-points) and 38 s (bands at 76 k-points) on 16 vCPUs (Intel Xeon).", "r²SCAN+SOC single point with band energies (60 atoms, 18 k-points, with a search for the band edges over many further k-points): 48 s on 16 vCPUs (Intel Xeon).", "Together these used 39 vCPU-minutes."]}}